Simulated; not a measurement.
{"formula": "Ba6AsP2N", "space_group": "P2_1/c", "property": "spin–orbit splittings at the band edges", "method": {"name": "r²SCAN with spin–orbit coupling", "program": "dft", "known_error": "In our tests on 11 semiconductors with no atom heavier than tellurium, r²SCAN's split-off energies were typically 5% under the measured ones (in Carrier and Wei, arXiv:cond-mat/0403409), while its gaps are usually too narrow, and its spin splittings have had only one test against measurement (Sakano et al., arXiv:1205.3005)."}, "notes": ["The bands, and so the gap, were made self-consistent with spin–orbit coupling, with no atom moved.", "The crystal has an inversion, which with time reversal keeps every level twofold, so no band's spins are split."], "caution": "The crystal's structure or ground state is in some doubt; see the notes after the results.", "structure": {"cell": {"a": 7.65, "b": 8.227, "c": 13.309, "beta": 124.54}, "sites": [["Ba", "4e", 0.1355, 0.067, 0.2702], ["Ba", "4e", 0.2723, 0.6701, 0.0636], ["Ba", "4e", 0.4055, 0.2031, 0.072], ["As", "2a", 0, 0, 0], ["P", "4e", 0.2778, 0.0778, 0.7503], ["N", "2d", 0.5, 0, 0.5]], "relaxed_in": "r²SCAN+rVV10", "starting_structure": "a calculated one from the Alexandria database"}, "values": {"r²SCAN_gap_without_the_coupling_eV": 0.89, "r²SCAN_gap_with_the_coupling_eV": 0.88, "valence_top_at": "Γ", "conduction_bottom_at": "Γ", "valence_spin_splitting_meV": 0, "valence_spin_splitting_coefficient_α_eV_Å": 0, "conduction_spin_splitting_meV": 0, "conduction_spin_splitting_coefficient_α_eV_Å": 0}, "ground_state": {"method": "r²SCAN+rVV10", "program": "dft", "energy_above_hull_meV_per_atom": 80, "magnetic_order": "none"}, "notes_on_the_results": {"notes": ["Without the coupling, neither edge is a threefold level that lies clear of the other bands, so no split-off energy is given.", "The remaining notes are on the crystal's structure and ground state.", "At its size, the gap in r²SCAN+rVV10 is typically 20 to 40% too narrow, by our tests, and can be under half the real one."]}, "run_times": {"this_property": ["r²SCAN single point (20 atoms, 18 k-points): 20 s on 4 vCPUs (AMD EPYC).", "r²SCAN single point (20 atoms, 60 k-points): 12 s on 16 vCPUs (AMD EPYC).", "r²SCAN single point with band energies, 2 runs (20 atoms, 36 k-points): 11 s (bands at 6 k-points) and 29 s (bands at 94 k-points) on 16 vCPUs (AMD EPYC).", "r²SCAN+SOC single point with band energies (20 atoms, 24 k-points, with a search for the band edges over many further k-points): 43 s on 16 vCPUs (AMD EPYC).", "Together these used 27 vCPU-minutes."]}}